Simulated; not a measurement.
{"formula": "Cu2FeO2(BO3)", "space_group": "P2_1/c", "property": "magnetic ground state among collinear orders", "method": {"name": "r²SCAN+U (U = 2.5 eV on Fe)", "program": "dft", "known_error": "On oxides and halides with a U in our tests, it told rightly whether a magnet has a net moment or is an antiferromagnet in 158 of 184, missed measured ordered moments by 0.3 μB on average, and gave an order to 10 of 11 that really have none. Its competing phases and elements may have used any of our builds. Put on one zero, their energies agreed within 0.13 meV per atom in nine of ten, but about one magnetic run in fifty ended in another state."}, "notes": ["The moments are spins alone, and a site's is that within a sphere whose radius is about 0.4 of its atom's shortest bond.", "A label such as Cu1 counts that element's sites, in the structure's order.", "r²SCAN binds monovalent Cu in oxides too weakly against divalent Cu and the metal, by about 0.1 eV for each Cu atom in our test against measurement. So it makes Cu₂O unstable against CuO and Cu, though the real one is stable."], "caution": "Some of these results are doubtful; see the notes after them.", "values": {"magnetic_order": "antiferromagnetic", "kind_of_order_is_decided_in_this_method": true, "net_moment_μB_per_formula_unit": 0.0, "site_moments_μB": {"Cu1": [0.67, -0.67], "Cu2": [0.62, -0.62], "Cu3": [0.65, -0.65], "Fe": [3.99, -3.99], "O1": [0.15, -0.15, 0.0], "O3": [0.1, -0.1], "O4": [0.1, -0.1, 0.0]}, "list_of_orders": [{"order": "the ground state's order (spins opposed in all of the Cu2–Cu3 pairs at 2.97 Å, none of the Cu2–Fe pairs at 2.99 Å and all at 3.90 Å)", "energy_meV_per_magnetic_atom": -47}, {"order": "spins opposed in half of the Cu2–Cu3 pairs at 2.97 Å, all of the Cu2–Fe pairs at 2.99 Å and all at 3.90 Å", "energy_meV_per_magnetic_atom": -45}, {"order": "spins opposed in 3/4 of the Cu2–Cu3 pairs at 2.97 Å, none of the Cu2–Fe pairs at 2.99 Å and all at 3.90 Å", "energy_meV_per_magnetic_atom": -42}, {"order": "Cu opposed to Fe (spins opposed in none of the Cu2–Cu3 pairs at 2.97 Å, all of the Cu2–Fe pairs at 2.99 Å and all at 3.90 Å)", "energy_meV_per_magnetic_atom": -36}, {"order": "parallel spins", "energy_meV_per_magnetic_atom": 0}]}, "structure": {"cell": {"a": 3.087, "b": 12.058, "c": 9.624, "beta": 97.89}, "sites": [["Cu", "2a", 0, 0, 0], ["Cu", "2d", 0.5, 0, 0.5], ["Cu", "4e", 0.0716, 0.2221, 0.4858], ["Fe", "4e", 0.4149, 0.6202, 0.2697], ["B", "4e", 0.4516, 0.6308, 0.7375], ["O", "4e", 0.0246, 0.1464, 0.095], ["O", "4e", 0.1319, 0.0907, 0.3665], ["O", "4e", 0.339, 0.7307, 0.6759], ["O", "4e", 0.4604, 0.5369, 0.657], ["O", "4e", 0.438, 0.1271, 0.6197]], "relaxed_in": "r²SCAN+U (U = 2.5 eV on Fe)", "starting_structure": "a calculated one from the Materials Project"}, "ground_state": {"method": "r²SCAN+U", "program": "dft", "energy_above_hull_meV_per_atom": 32}, "notes_on_the_results": {"notes": ["By their coarse meshes of k-points, the list's energies can be several meV off.", "Spins are opposed in all of the Cu2–Cu3 pairs at 2.98 Å and in none of the Cu2–Fe pairs at 3.02 Å. The pairs that O bridges at over 140° are Cu–O–Fe at 3.85 Å (153°), all opposed.", "This is the lowest state found from 30 collinear starts. The list's distances and energies, per Cu or Fe atom, are from rougher runs with fewer k-points, on the structure relaxed from parallel spins. With the two compared states relaxed and with the full k-points, this state lies 51 meV per Cu or Fe atom below parallel spins. The list leaves out further states, from −41 up.", "By our own fit to the orders' energies, the couplings compete. So a non-collinear order, which this search leaves out, is likely to be lower.", "In its magnetic order, a distortion shifts atoms by up to 0.02 Å, which is averaged out in the structure that is given. Before that averaging, Cu1 has 6 O (4 at 1.98 to 1.99 and 2 at 2.42 to 2.45 Å).", "The crystal has moments on Cu, which has no U, and in our tests on such compounds the gap in r²SCAN+U was typically a third of HSE06's."]}}